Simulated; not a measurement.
{"property": "binding energies and charge levels of a defect pair", "host": "zinc-blende InP", "formula": "InP", "space_group": "F-43m", "defect": "C on a site of P next to a vacancy of P", "symbol": "C_P–v_P", "method": "The defects' values and the gaps are calculated by DFT, and not measured. The main ones are the hybrid HSE06's, with r²SCAN's beside them where those were obtained. The program is the DFT code, a plane-wave PAW code, at 420 eV, with one mean-value k-point in each supercell. In every functional the cell is held at r²SCAN's lattice, and the host's sites and the distances between them are r²SCAN's. At each charge r²SCAN relaxed many starts in the small cell (sites, bonds made or broken, spins and random moves), and the best of those in the main cell. HSE06 then relaxed the best few at the charges that might be stable, with further starts where a carrier might settle on one atom. In the main cell the lowest states' energies add r²SCAN's change from that k-point to a 2×2×2 mesh. Charged cells have Kumagai and Oba's correction (Phys. Rev. B 89, 195205), by our own code, with the static permittivity. Band edges are the perfect crystal's in the same functional, a hybrid's from a coarse mesh plus r²SCAN's change to a fine one, and they aren't shifted to the measured gap. As a check of the size, r²SCAN's lowest structures were relaxed again in the large cell. There is no spin–orbit coupling, dispersion term or vibrational energy. Each run's spin is collinear and fixed. Open shells with no net spin were tried only on dangling bonds in a covalent crystal, or where some moments had turned over by themselves. Holes on separate anions were mostly tried only with parallel spins, so their net spin is undecided.", "known_error": "Against 60 measured levels of pairs, most of them in Si and none a deep one in an oxide, this method's HSE06 missed by 0.09 eV on average and by at most 0.42, so close levels or spins may be in the wrong order, and 14 of the 60 came out metastable or at or beyond a band's edge. Against 18 measured binding energies HSE06 missed by 0.21 eV on average and by at most 0.74, nearly always binding too strongly. Other functionals' values weren't checked against measurements. Levels in wide-gap oxides and nitrides are probably less sure, since they move with the share of exact exchange. The large cell moved about 95% of r²SCAN's levels and bindings by 0.09 eV or less, though it tends to move a layered host's further. Searching 61 defects again, with three times the random moves, found a lower state in HSE06 for 5 of them, by 0.2 to 0.5 eV, and at 7 of 183 stable charges.", "definitions": "The two parts are nearest neighbours of their kinds of site, and an interstitial lies beside its partner or on an atom beside it. A binding energy is the separate parts' energy less the pair's, so it's positive where they attract. At a fixed charge the parts share it in the cheapest way that their counted states allow, which may leave a hole (h⁺) or an electron (e⁻) to the crystal. At a given Fermi level each has its own stable charge, and electrons come and go at that level. A neutral defect is the lowest of its neutral state and its charged ones with their carriers given to the crystal, at the band's edge or self-trapped. Each charge has the lowest sites, shape and spin that were found for it, so a level may join states on unlike sites. Levels are thermodynamic. Stable charges, structures and unlabelled values are HSE06's. A level at or just beyond an edge is of a localised state, and may lie inside the real gap, above all where HSE06's is too narrow. Another functional's values are for the same charges, from its own valence band, and may lie outside its own gap. They're left out where no such state was obtained in it, or its lowest isn't counted. A state isn't counted if a carrier has over 30% of its weight spread on the far half of the atoms, so shallow, hydrogen-like levels are missing, and such a donor or acceptor shows as charged across the gap. Nor is one in which the host breaks down at an extreme charge, by joining its anions with more holes than the parts bring or by further atoms leaving their sites, though most that have a milder charge's shape do count, as do most pairs with v_O at +2. Such states weren't searched in full. A state's energy is its cell's less the perfect cell's, with its electrons exchanged at the valence band's top and no reservoir for its atoms. Its nearest atoms are in Å from its middle. An atom's moment is the spin in its share of the cell, which can be a neighbour's dangling bond's. A small v is a vacancy.", "notes_with_values_in_HSE06_unless_they_name_another_method": [], "band_gap_eV": {"HSE06": 1.35, "r2SCAN": 1.03}, "binding_energies": {"at_fixed_charge": [{"reaction": "C_P(-1) + v_P(+3) → C_P–v_P(+2)", "binding_eV": {"HSE06": 0.91, "r2SCAN": 0.89, "r2SCAN_in_the_large_cell": 0.85}}, {"reaction": "C_P(-1) + v_P(+1) → C_P–v_P(0)", "binding_eV": {"HSE06": 0.47, "r2SCAN": 0.45, "r2SCAN_in_the_large_cell": 0.46}}], "by_fermi_level_in_HSE06": [{"fermi_level": "the valence band's top", "reaction": "C_P(-1) + v_P(+3) → C_P–v_P(+2)", "binding_eV": {"HSE06": 0.91}}, {"fermi_level": "mid-gap", "reaction": "C_P(-1) + v_P(+1) → C_P–v_P(0)", "binding_eV": {"HSE06": 0.47}}, {"fermi_level": "the conduction band's bottom", "reaction": "C_P(-1) + v_P(-1) → C_P–v_P(0) + 2 e⁻", "binding_eV": {"HSE06": -0.07}}], "between_neutral_defects_in_HSE06": {"binding_eV": {"HSE06": 1.69}, "with_their_carriers_in_the_crystal": ["C_P(-1)"]}}, "stable_charges_in_HSE06": [2, 0], "charge_transition_levels": [{"transition": "(+2/0)", "above_valence_band_eV": {"HSE06": 0.51, "r2SCAN": 0.17, "r2SCAN_in_the_large_cell": 0.15}, "below_conduction_band_in_HSE06_eV": 0.85}], "levels_of_metastable_charges_between": [{"transition": "(+2/+1)", "above_valence_band_eV": {"HSE06": 0.71, "r2SCAN": 0.36}, "below_conduction_band_in_HSE06_eV": 0.64}, {"transition": "(+1/0)", "above_valence_band_eV": {"HSE06": 0.3, "r2SCAN": -0.01}, "below_conduction_band_in_HSE06_eV": 1.05}], "levels_at_or_just_beyond_an_edge_in_HSE06": [{"transition": "(0/-2)", "above_valence_band_eV": {"HSE06": 1.41, "r2SCAN": 1.1, "r2SCAN_in_the_large_cell": 1.09}, "below_conduction_band_in_HSE06_eV": -0.06}], "parts_alone": {"C_P": {"stable_charges_in_HSE06": [-1], "charge_transition_levels": []}, "v_P": {"stable_charges_in_HSE06": [3, 1, -1], "charge_transition_levels": [{"transition": "(+3/+1)", "above_valence_band_eV": {"HSE06": 0.29, "r2SCAN": -0.04, "r2SCAN_in_the_large_cell": -0.04}, "below_conduction_band_in_HSE06_eV": 1.06}, {"transition": "(+1/-1)", "above_valence_band_eV": {"HSE06": 1.08, "r2SCAN": 0.77, "r2SCAN_in_the_large_cell": 0.77}, "below_conduction_band_in_HSE06_eV": 0.27}], "levels_of_metastable_charges_between": [{"transition": "(+3/+2)", "above_valence_band_eV": {"HSE06": 0.46, "r2SCAN": 0.11, "r2SCAN_in_the_large_cell": 0.12}, "below_conduction_band_in_HSE06_eV": 0.89}, {"transition": "(+2/+1)", "above_valence_band_eV": {"HSE06": 0.11, "r2SCAN": -0.2, "r2SCAN_in_the_large_cell": -0.2}, "below_conduction_band_in_HSE06_eV": 1.24}, {"transition": "(+1/0)", "above_valence_band_eV": {"HSE06": 1.22, "r2SCAN": 0.86, "r2SCAN_in_the_large_cell": 0.85}, "below_conduction_band_in_HSE06_eV": 0.13}, {"transition": "(0/-1)", "above_valence_band_eV": {"HSE06": 0.95, "r2SCAN": 0.69, "r2SCAN_in_the_large_cell": 0.68}, "below_conduction_band_in_HSE06_eV": 0.4}]}}, "states": [{"method": "HSE06, with r²SCAN's change to the finer mesh in its energy", "charge": 2, "stable_for_fermi_levels_eV": [0.0, 0.51], "net_spin_μB": 0, "structure": "One C lies on a 4-fold site of P, with 4 In at 2.15 to 2.27 Å. A 4-fold site of P is empty, 4.27 Å from the C. Of the host's other atoms, these have drawn together: In–In from 4.18 to 3.35 Å.", "energy_eV": {"HSE06": 1265.902}, "of_which_Kumagai_Oba_correction_eV": 0.219, "nearest_atoms": ["C 0.00 -1.51 1.51", "In 1.56 -0.46 0.46", "In -1.25 -0.19 2.79", "In -1.25 -2.79 0.19", "In 1.30 -2.83 2.83", "In -1.81 -0.31 -3.30", "In -1.81 3.30 0.31", "In 1.81 3.33 -3.33"]}, {"method": "HSE06, with r²SCAN's change to the finer mesh in its energy", "charge": 1, "stable_for_fermi_levels_eV": null, "net_spin_μB": 1, "structure": "One C lies on a 4-fold site of P, with 4 In at 2.16 to 2.26 Å. A 4-fold site of P is empty, 4.25 Å from the C. Of the host's other atoms, these have drawn together: In–In from 4.18 to 3.40 Å. Its largest moments, in μB, are 0.28 on In, 0.17 on In and 0.14 on In.", "energy_eV": {"HSE06": 1266.613}, "of_which_Kumagai_Oba_correction_eV": 0.024}, {"method": "HSE06, with r²SCAN's change to the finer mesh in its energy", "charge": 0, "stable_for_fermi_levels_eV": [0.51, 1.35], "net_spin_μB": 0, "structure": "One C lies on a 4-fold site of P, with 4 In at 2.16 to 2.25 Å. A 4-fold site of P is empty, 4.25 Å from the C. Of the host's other atoms, these have drawn together: In–In from 4.18 to 3.39 Å and In–In from 4.18 to 3.32 Å.", "energy_eV": {"HSE06": 1266.914}, "of_which_Kumagai_Oba_correction_eV": 0, "nearest_atoms": ["C 0.00 -1.50 1.50", "In 1.13 2.89 -2.68", "In 1.52 -0.41 0.42", "In -1.21 2.89 -0.33", "In -1.25 -2.78 0.18", "In -1.28 -0.15 2.73", "In 1.29 -2.81 2.81", "In -1.67 -0.13 -3.15"], "next_state_found": {"method": "HSE06, with r²SCAN's change to the finer mesh in its energy", "higher_by_eV": {"HSE06": 0.03}, "net_spin_μB": 0, "structure": "One C lies on a 4-fold site of P, with 4 In at 2.16 to 2.25 Å. A 4-fold site of P is empty, 4.25 Å from the C. Of the host's other atoms, these have drawn together: In–In from 4.18 to 3.31 Å."}}, {"method": "HSE06, with r²SCAN's change to the finer mesh in its energy", "charge": -1, "stable_for_fermi_levels_eV": null, "net_spin_μB": 1, "structure": "One C lies on a 4-fold site of P, with 4 In at 2.16 to 2.25 Å. A 4-fold site of P is empty, 4.24 Å from the C. Of the host's other atoms, these have drawn together: In–In from 4.18 to 3.18 Å. Its largest moments, in μB, are 0.36 on In.", "energy_eV": {"HSE06": 1268.368}, "of_which_Kumagai_Oba_correction_eV": 0.141}, {"method": "HSE06, with r²SCAN's change to the finer mesh in its energy", "charge": -2, "stable_for_fermi_levels_eV": null, "net_spin_μB": 0, "structure": "One C lies on a 4-fold site of P, with 4 In at 2.21 to 2.22 Å. A 4-fold site of P is empty, 4.22 Å from the C. Of the host's other atoms, these have drawn together: In–In from 4.18 to 3.16 Å and In–In from 4.18 to 3.08 Å.", "energy_eV": {"HSE06": 1269.74}, "of_which_Kumagai_Oba_correction_eV": 0.455}], "search": {"charges_tried": [-4, -3, -2, -1, 0, 1, 2, 3, 4], "r2SCAN_relaxations_in_the_small_cell": 457, "r2SCAN_relaxations_in_the_main_cell": 111, "HSE06_relaxations": 16}, "host_crystal": {"lattice": "relaxed in r²SCAN", "primitive_cell_Å": ["2.9536 -2.9536 0.0000", "-2.9536 0.0000 -2.9536", "2.9536 2.9536 0.0000"], "atoms_Å": ["In 0.0000 0.0000 0.0000", "P 1.4768 -1.4768 -1.4768"], "static_permittivity_in_r2SCAN_xx_yy_zz": [12.7, 12.7, 12.7], "supercells": {"small": {"atoms": 64, "nearest_image_Å": 11.8}, "main": {"atoms": 216, "nearest_image_Å": 17.7, "matrix": [[-3, -6, -3], [-3, 0, 3], [-3, 0, -3]], "k_point": [0.23, -0.23, -0.25]}, "large": {"atoms": 512, "nearest_image_Å": 23.6}}}, "run_times": ["search of many r²SCAN relaxations, four at a time, in the small cell, 14 runs (63 to 64 atoms): 989 to 2,835 s each on 16 vCPUs (AMD EPYC).", "r²SCAN relaxation, in the main cell, 113 runs: 4 to 23 s each on one H100.", "HSE06 band edges, in the primitive cell (2 atoms): 10 s on 32 vCPUs (AMD EPYC).", "r²SCAN band edges, in the primitive cell, 2 runs (2 atoms): 5 to 24 s each on 32 vCPUs (AMD EPYC).", "HSE06 relaxation, in the main cell, 17 runs: 12 to 37 s each on one H100.", "r²SCAN single point, in the main cell on 2×2×2 k-points, 27 runs: 8 to 15 s each on one H100.", "r²SCAN single point, in the main cell, 9 runs: 4 to 7 s each on one H100.", "r²SCAN relaxation, in the large cell, 5 runs: 12 to 36 s each on one H100."]}